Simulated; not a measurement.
{"formula": "EuFeTeO6", "space_group": "P-31c", "property": "relaxed structure and formation energy", "method": {"name": "r²SCAN+U (U = 2.5 eV on Fe)", "program": "dft", "known_error": "On oxides and halides with a U in our tests, it missed measured formation enthalpies by 0.03 eV per atom and volumes by 1% on average. Its competing phases and elements may have used any of our builds. Put on one zero, their energies agreed within 0.13 meV per atom in nine of ten, but about one magnetic run in fifty ended in another state."}, "notes": ["A learned potential took the relaxation's first steps, and DFT finished it. No distortion of lower symmetry was looked for, except any that an order of spins or orbitals brings, so the crystal may be unstable against one.", "The values with spin–orbit coupling rest on a further run, with no atom moved and the spins started along c. All the others leave it out.", "The hull is built from a list of measured and predicted phases of these elements, in the same method. Most of those were relaxed by a learned potential and then loosely by DFT, which in a few left the potential's cell as it was.", "The energies of the metals with a U, and of O₂, F₂ and Cl₂, each have a shift that is fitted to measured formation enthalpies.", "Our list of phases has no other structure of this formula, so none was compared.", "r²SCAN puts Eu's filled 4f levels too high, which narrows the gap of a compound of divalent Eu or closes it, and its volume can be 5% too small. It also binds trivalent Eu too weakly, by about 0.6 eV for each Eu atom beyond its usual error, in our test against measurement.", "Beside the open 4f shell of trivalent Ce, Eu or Yb, the gap in r²SCAN+U usually opens at the 4f levels, and was 4 to 8 times too narrow in our tests on five oxides.", "r²SCAN+U can choose the wrong magnetic order, or give one to a crystal that really has none."], "caution": "Some of these results are doubtful; see the notes after them.", "values": {"formation_energy_eV_per_atom": -1.999, "energy_above_hull_meV_per_atom": 0, "band_gap_eV": 0.24, "gap_is_direct": false, "least_direct_gap_eV": 0.26, "density_g_per_cm3": 6.16, "volume_Å3_per_atom": 12.92, "magnetic_order": "ferromagnetic", "kind_of_order_is_decided_in_this_method": true, "net_moment_μB_per_formula_unit": 11.0, "formation_energy_with_spin_orbit_eV_per_atom": -1.999, "band_gap_with_spin_orbit_eV": 0.25, "dimensions_of_bonding": 3, "is_polar": false, "nearest_neighbours_Å": {"Te–O": 1.93, "Fe–O": 2.02, "Eu–O": 2.37}, "neighbours": {"Eu": "6 O at 2.37 Å [EuO₆ octahedron]", "Fe": "6 O at 2.02 Å [FeO₆ octahedron, angles 79 to 94°]", "Te": "6 O at 1.93 Å [TeO₆ octahedron, angles 84 to 93°]", "O": "1 Te at 1.93 Å, 1 Fe at 2.02 Å (Te–O–Fe 99°) and 1 Eu at 2.37 Å"}, "shortest_distances_of_other_pairs_Å": {"Eu–Fe": 3.9}, "lowest_mixture_of_other_formulas": [{"formula": "Eu2TeO6", "space_group": "P2_12_12_1", "share_of_atoms": 0.5, "formation_energy_eV_per_atom": -2.482, "structure_is_by_analogy": true}, {"formula": "Fe2TeO6", "space_group": "P4_2/mnm", "share_of_atoms": 0.5, "formation_energy_eV_per_atom": -1.507, "structure_is_from": "the Materials Project"}], "energy_above_that_mixture_meV_per_atom": -5}, "structure": {"cell": {"a": 5.182, "c": 10.003}, "sites": [["Eu", "2b", 0, 0, 0], ["Fe", "2c", "1/3", "2/3", 0.25], ["Te", "2d", "2/3", "1/3", 0.25], ["O", "12i", 0.0134, 0.3725, 0.6421]], "relaxed_in": "r²SCAN+U (U = 2.5 eV on Fe)", "before_relaxation": {"source": "a guess, made by putting other elements into another crystal's structure, and relaxing or resizing it with learned potentials", "space_group": "P-31c", "cell": {"a": 5.108, "c": 10.194}, "sites": [["Eu", "2b", 0, 0, 0], ["Fe", "2c", "1/3", "2/3", 0.25], ["Te", "2d", "2/3", "1/3", 0.25], ["O", "12i", 0.0036, 0.3716, 0.6446]]}}, "notes_on_the_results": {"notes": ["Through its 6 O, Eu shares corners with 6 Fe and 6 Te. Through its 6 O, Fe shares edges with 3 Te, and corners with 6 Eu. Through its 6 O, Te shares edges with 3 Fe, and corners with 6 Eu.", "The formation energy is relative to distorted bcc Eu (antiferromagnetic in r²SCAN), Fe's fitted energy, trigonal Te and O₂'s fitted energy.", "The relaxed crystal is itself among the listed phases, one built by analogy with a form of LaFeTeO₆.", "Its Eu has a moment of about 6 μB, which marks it as trivalent, or nearly so. The real trivalent ion has no moment in its ground state, since its orbital moment, which is left out here, cancels its spin. r²SCAN+U also puts its one empty majority-spin 4f level at or just above the Fermi level, which closes any real gap or makes it far too narrow.", "A distortion to a lower symmetry strains the crystal by up to 0.9% and shifts atoms by up to 0.02 Å, which is averaged out in the structure that is given.", "Occupations of the d shells' natural orbitals, out of 1 for each spin, with U = 2.5 eV on Fe: Fe, majority 1.00 × 3, 0.99, 0.98 and minority 0.27, 0.26, 0.09 × 2, 0.07.", "The electrons with a U may settle in several states, and this is the lowest that a search found in this cell.", "The band gap is indirect, from a point near k = (0.64, −0.28, 0.46) to a point near k = (0.42, 0.17, 0.28). At their nearest, the two edges' k-points lie 0.21 Å⁻¹ apart. Both edges of the gap belong to the majority spin. The least direct gap within one spin lies at a point near k = (0.36, 0.28, 0.48). Here k is in the reciprocal axes of the conventional cell.", "Spin–orbit coupling changes the gap by at most a third, and on average narrows the direct gaps by under a third of the least one, so the bands are taken not to be inverted by it."]}, "run_times": {"relaxation_and_ground_state": ["The learned potential PET-OMat, first guess at the structure, which DFT may not use (18 atoms): 10 s on 4 vCPUs (AMD EPYC).", "r²SCAN+U single point, 7 runs (18 atoms, spin-polarised): from 21 s (75 k-points, light settings) to 39 s (108 k-points, light settings) on 4 vCPUs (AMD EPYC), summing to 3.5 min.", "r²SCAN+U single point, 3 runs (18 atoms, spin-polarised): from 21 s to 75 s (both of those: 108 k-points, light settings) on 16 vCPUs, summing to 2.8 min.", "r²SCAN+U search for the lowest filling of the orbitals, 3 runs (18 atoms, 12 k-points, spin-polarised, light settings): 32 s to 3.0 min each on 4 vCPUs (AMD EPYC), summing to 5.8 min.", "r²SCAN+U relaxation, 2 runs (18 atoms, spin-polarised): 50 s (196 k-points, 4 steps) and 97 s (256 k-points, 6 steps) on 16 vCPUs (AMD EPYC).", "r²SCAN+U single point, 16 runs (spin-polarised): from 6 s (18 atoms, 75 k-points, light settings) to 48 s (36 atoms, 90 k-points) on 16 vCPUs, summing to 4.8 min.", "r²SCAN+U single point, 2 runs (18 atoms, 24 k-points, spin-polarised, light settings): 9 s each on 4 vCPUs (AMD EPYC).", "r²SCAN+U relaxation, 4 runs (spin-polarised): from 28 s (18 atoms, 108 k-points, 8 steps) to 50 s (36 atoms, 54 k-points, 5 steps) on 16 vCPUs, summing to 2.4 min.", "r²SCAN+U single point with band energies, 4 runs (18 atoms, spin-polarised): from 10 s (60 k-points, bands at 21 k-points) to 35 s (160 k-points, bands at 181 k-points) on 16 vCPUs, summing to 92 s.", "r²SCAN+U+SOC single point with band energies, 2 runs (18 atoms, 60 k-points): 27 s (bands at 21 k-points) and 42 s (with a search for the band edges over many further k-points) on 16 vCPUs (AMD EPYC).", "Together these used 4.7 vCPU-hours."]}}